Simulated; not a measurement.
{"formula": "Na2Cu4S3", "space_group": "C2/m", "property": "point defect", "of": {"defect": "Cu on Na's site", "site": ["Na", "4i", 0.1688, 0, 0.3423]}, "method": {"name": "r²SCAN supercell at one k-point, searched from several starting structures in PBEsol, corrected for its size, and set against HSE06's band edges", "program": "VASP 6.6.1, with our DFT code for the band edges and the permittivity, and pydefect 0.10.1 for the correction"}, "notes": ["An electron that might trap itself beside it wasn't sought. Only the nearest neighbours are listed, so longer bonds may be left out.", "The remaining notes are on the crystal's structure and ground state.", "r²SCAN puts Cu's and Ag's filled d levels too high, so such a compound's gap is typically 0.6 to 1.1 eV too narrow, and can close."], "caution": "Some of these results are doubtful; see the notes after them.", "structure": {"cell": {"a": 15.959, "b": 3.798, "c": 10.198, "beta": 107.92}, "sites": [["Na", "4i", 0.1688, 0, 0.3423], ["Na", "4i", 0.3122, 0, 0.1573], ["Cu", "4i", 0.0896, 0, 0.0079], ["Cu", "4i", 0.0863, 0, 0.5869], ["Cu", "4i", 0.475, 0, 0.8676], ["Cu", "4i", 0.4843, 0, 0.6178], ["S", "4i", 0.0282, 0, 0.7722], ["S", "4i", 0.3355, 0, 0.8859], ["S", "4i", 0.3509, 0, 0.4554]], "relaxed_in": "r²SCAN", "starting_structure": "a measured one from the Crystallography Open Database"}, "values": {"stable_charges": null, "transition_levels": null, "formation_energy_with_fermi_level_at_valence_band_top_eV": null, "formation_energy_with_fermi_level_in_mid_gap_eV": null}, "ground_state": {"method": "r²SCAN", "program": "our DFT code", "energy_above_hull_meV_per_atom": 19, "magnetic_order": "none"}, "notes_on_the_results": {"notes": ["Charges from +2 to −2 were calculated, in a supercell of 54 atoms whose images lie 9.8 Å apart. There, at one mean-value k-point, away from Γ, VASP relaxed 18 defect structures with PBEsol, and then, with r²SCAN, the best at each charge that the defect held. A relaxation stops, often at its first step in the second functional, once it is predicted to gain under 4 meV more in the first or 8 meV in the second, and that gain is counted. One that runs out of steps may have up to 50 meV left. The size correction (after Kumagai and Oba) uses a static permittivity of 10.3 to 16.0 by axis, from our DFT code's perturbation theory with r²SCAN. That functional gives this crystal a direct gap of only 0.13 eV, so the permittivity is a rough one, from a coarse k-mesh that avoids the points of high symmetry. Of two sites it is on the one that is lowest at a charge of 0, by 0.23 eV in PBEsol. Its other charges were started only there, and on another site its levels may differ.", "The band edges are HSE06's, by our DFT code, 0.8 eV apart. Aligned by the mean electrostatic potential, HSE06's valence-band top lies 0.61 eV below r²SCAN's, and its conduction-band bottom 0.03 eV above r²SCAN's, whose gap is 0.14 eV with the supercell's settings. Unless it is said below, a deep level stays put while those edges move, so its depth changes by that edge's shift.", "The defect's levels aren't settled, since not every starting structure settled in the search for a distortion that traps a hole there.", "What follows is what came out all the same, and none of it is settled. The states that are counted give no level in the gap.", "At a charge of 0, it has 3 S at 2.29 to 2.34 Å, 1 Na at 3.14 Å and 2 Cu at 3.16 to 3.38 Å, where Na had 6 S at 2.78 to 3.00 Å, 6 Cu at 3.16 to 3.25 Å and 1 Na at 3.38 Å (of which 4 Cu are now 3.69 to 4.49 Å away and 3 S are now 4.04 to 4.22 Å away), and lies 1.5 Å off the site.", "Formation energy, not settled: 0.55 eV with the Fermi level in mid-gap (0.55 eV at the valence-band top and 0.55 eV at the conduction-band bottom), under the conditions of growth that favour the defect most, with chemical potentials, counted from the elements at 0 K, of 0.00 eV for Cu and −1.77 eV for Na, in equilibrium with elemental Cu, solid NaCu₅S₃ from our own calculations and solid Na₃Cu₄S₄ from the Materials Project. These energies put the crystal 19 meV per atom above its competing phases of other formulas, which is within the functional's error, so it is taken as level with them, which narrows the chemical potentials' range or fixes them.", "Where Cu has a partly filled d or f shell, its levels are less sure, since r²SCAN misplaces such a shell. Not every starting structure settled in the search for a distortion that traps a hole at a charge of 0, so a lower state at a charge of +1 may have been missed."], "on_the_method": {"known_error": "This sort of defect wasn't checked systematically, but donors' levels deeper than 0.1 eV were 0.4 eV from measured ones on average, and anion vacancies' 0.6 eV; formation energies were 0.5 eV off for Schottky and Frenkel pairs, nearly all in halides, and a like calculation of neutral oxygen vacancies was 0.8 eV off."}}, "run_times": {"this_property": ["Our DFT code, r²SCAN single point (18 atoms, 36 k-points): 15 s on 4 vCPUs (AMD EPYC).", "Our DFT code, HSE06 single point, 2 runs (18 atoms, 60 k-points): 3.0 to 3.8 min each on 16 vCPUs (AMD EPYC).", "Our DFT code, HSE06 single point with band energies (18 atoms, 60 k-points, bands at 5 k-points): 6.9 min on 16 vCPUs (AMD EPYC).", "Our DFT code, r²SCAN single point with band energies (18 atoms, 60 k-points, bands at 4 k-points): 18 s on 4 vCPUs (AMD EPYC).", "Our DFT code, r²SCAN DFPT permittivity and Born charges with their ground state (18 atoms, 36 k-points): 5.8 min on 16 vCPUs (AMD EPYC).", "Our DFT code, r²SCAN DFPT Γ-point phonons with their ground state (18 atoms, 36 k-points): 30 min on 16 vCPUs (AMD EPYC).", "pydefect, finite-size charge corrections, 15 runs: 2 to 3 s each on 4 vCPUs, summing to 37 s.", "Its runs, timed or not, include those on the perfect crystal, and any on an element, but not those behind its hull of competing phases."]}}